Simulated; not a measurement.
{"formula": "Ba2V3O9", "space_group": "P2_1", "property": "altermagnetism and spin splitting", "method": {"name": "r²SCAN+U (U = 1 eV on V)", "program": "dft", "known_error": "Its classing of a given order agreed with a second analysis for all 137 antiferromagnets in our tests, and r²SCAN overstated the largest splitting by 40% in the one metal that we set against photoemission (Yang et al., arXiv:2405.12575)."}, "notes": ["A mean splitting is over a k-mesh with points where symmetry allows no splitting, which in our tests made it typically 5% too low, and can hide most of a small one.", "The remaining notes are on the crystal's structure and ground state.", "r²SCAN+U can choose the wrong magnetic order, or give one to a crystal that really has none.", "A U can give moments to a compound with one d electron that really has none, as it does the metal SrVO₃, and VO₂, whose ions really pair."], "caution": "Some of these results are doubtful; see the notes after them.", "values": {"is_altermagnet": true, "largest_spin_moment_within_a_sphere_μB": 0.72, "wave_type": "d", "mean_splitting_in_the_top_1_eV_of_filled_states_eV": 0.003, "mean_splitting_in_the_bottom_1_eV_of_empty_states_eV": 0.003, "largest_splitting_in_those_filled_states_eV": 0.011, "is_clearly_below_other_sorts_of_order": false, "best_other_order_less_best_altermagnet_meV_per_magnetic_atom": 0.0}, "structure": {"cell": {"a": 8.341, "b": 5.884, "c": 9.365, "beta": 114.53}, "sites": [["Ba", "2a", 0.2041, 0, 0.0904], ["Ba", "2a", 0.2041, 0.5313, 0.7327], ["V", "2a", 0.0832, 0.5011, 0.309], ["V", "2a", 0.486, 0.506, 0.1828], ["V", "2a", 0.4772, 0.2287, 0.4909], ["O", "2a", 0.0093, 0.7383, 0.2004], ["O", "2a", 0.0178, 0.2816, 0.1811], ["O", "2a", 0.0169, 0.9645, 0.5716], ["O", "2a", 0.2767, 0.5127, 0.049], ["O", "2a", 0.3223, 0.5054, 0.4252], ["O", "2a", 0.3397, 0.0112, 0.4253], ["O", "2a", 0.3792, 0.99, 0.9078], ["O", "2a", 0.4821, 0.7604, 0.702], ["O", "2a", 0.474, 0.2535, 0.7019]], "relaxed_in": "r²SCAN+U (U = 1 eV on V)", "starting_structure": "a measured one from the Crystallography Open Database"}, "ground_state": {"method": "r²SCAN+U", "program": "dft", "energy_above_hull_meV_per_atom": 0, "magnetic_order": "antiferromagnetic"}, "notes_on_the_results": {"notes": ["In the calculated order, spins are opposed in all of the V3–V3 pairs at 2.96 Å. An element's sites are numbered as they come in the structure. The real crystal's pattern can be another.", "It is an altermagnet, of d-wave type. No translation or inversion takes one spin's atoms to the other's, but a twofold screw rotation does. So the two spins' bands are split, with a sign that changes across two surfaces through Γ. Of the orders that were searched, the best that isn't an altermagnet lies within 0.5 meV per V of it, which is too close to rank. That compares the best order of each sort on the structure and k-points of the search's rougher runs, and so leaves out what each gains by relaxing. Some planes of its magnetic atoms lie 8.4 Å apart, and with the spins reversed in every other period across those it would be no altermagnet. With no atom moved, that order lies within 0.5 meV per V of it, which is too close to rank. The energy that is given for the best other order counts that one too.", "The splittings leave out spin–orbit coupling, and are between each band and the same band of the other spin at its k-point. The largest splitting found in the top 1 eV of the filled states is 0.011 eV, between −0.02 and −0.01 eV from the valence top, at a point near k = (0.58, 0.17, −0.25). Bands are paired in order of energy, which understates a splitting where they cross. Here k is in the reciprocal axes of the conventional cell.", "The remaining notes are on the crystal's structure and ground state.", "In rougher runs, whose k-points may differ, another magnetic order has nearly the lowest one's energy, and a gap in r²SCAN+U that is about 0.4 eV narrower."]}, "run_times": {"this_property": ["r²SCAN+U single point, 2 runs (spin-polarised): 49 s (28 atoms, 24 k-points) and 52 s (56 atoms, 12 k-points) on 16 vCPUs (AMD EPYC)."]}}